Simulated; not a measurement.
{"formula": "AgCuF4", "space_group": "I4/mcm", "property": "orbital make-up of the electronic states", "method": {"name": "r²SCAN+U (U = 3 eV on Cu), with Löwdin's projections of the states", "program": "our DFT code", "known_error": "In our tests on eleven compounds of Cr to Ni, VASP's U, which acts on other orbitals than our DFT code's, gave the d states 1 to 9 points more of the valence edge, in one made the lowest empty state another band's, and moved the d states' centre up by up to 0.4 eV and the anion's p down by up to 0.6 in the five where those were compared, while another choice of orbitals often changes a share by 10 to 60% of itself."}, "notes": ["Our DFT code projects the states on free atoms' orbitals, made orthogonal by Löwdin's method, and our own script averages over energy, so counts and shares are approximate.", "A shell's centre is the mean energy of the middle 80% of its filled states, over all its element's atoms, and its marks are the means around their 10% and 90% points. Its count includes its share of the bonds, so a formally empty shell has one too.", "What a shell has below the lowest energy that is counted, as in the 2s bands of N, O and F, is left out, so its count can be short.", "Energies are from the Fermi level, and states are counted down to −12 eV. A shell may have gaps between its marks, so its centre is a mean and needn't be a level. Weight in a distant band can pull a mark far out, and the centre too.", "The U lowers the filled states of the shell that it acts on and raises the empty ones, so these figures depend on its size.", "Densities of states are of both spins, and are converged to about 5%, except beside narrow peaks and in dips. Those at the Fermi level are averaged over about 0.1 eV, so beside a steep edge they take in its tail.", "The rest of the states lies in shells that aren't named, such as most elements' outer s, or in no orbital, as between the atoms. Most metals' empty p shells aren't projected on, so their neighbours' counts and shares take in part of that weight.", "The remaining notes are on the crystal's structure and ground state.", "r²SCAN+U can choose the wrong magnetic order, or give one to a crystal that really has none."], "caution": "The crystal's structure or ground state is in some doubt; see the notes after the results.", "values": {"filled_shells": {"Ag 4d": {"electrons_per_atom": 9.4, "centre_eV": -1.87, "lower_mark_eV": -4.4, "upper_mark_eV": -0.5}, "Cu 3d": {"electrons_per_atom": 9.1, "centre_eV": -3.36, "lower_mark_eV": -5.7, "upper_mark_eV": -1.6}, "F 2p": {"electrons_per_atom": 5.7, "centre_eV": -3.44, "lower_mark_eV": -5.4, "upper_mark_eV": -1.2}}, "states_at_the_fermi_level_per_eV_per_atom": 0.62, "mean_states_per_eV_per_atom_in_ranges_from_the_fermi_level": {"−1.5 to 0 eV": 0.9, "−0.3 to 0 eV": 0.42, "0 to 0.3 eV": 0.55, "0 to 1.5 eV": 0.11}, "shares_at_the_fermi_level_percent": {"Ag 4d": 51, "F 2p": 41, "Cu 3d": 6, "the rest": 1}, "states_at_the_fermi_level_per_eV_per_atom_of_its_element": {"Ag 4d": 1.89, "Cu 3d": 0.24, "F 2p": 0.38}}, "structure": {"cell": {"a": 5.32, "c": 10.309}, "sites": [["Ag", "4a", 0, 0, 0.25], ["Cu", "4d", 0, 0.5, 0], ["F", "16l", 0.1808, 0.6808, 0.1253]], "relaxed_in": "r²SCAN+U (U = 3 eV on Cu)", "starting_structure": "a calculated one from the Open Quantum Materials Database"}, "ground_state": {"method": "r²SCAN+U", "program": "our DFT code", "energy_above_hull_meV_per_atom": 93, "magnetic_order": "ferrimagnetic", "kind_of_order_is_decided_in_this_method": false}, "notes_on_the_results": {"notes": ["Within 1.5 eV of the Fermi level the density of states, per eV and atom and averaged over about 0.1 eV, is highest (1.48) at −0.95 eV. Within 1.5 eV of the Fermi level it is lowest (0.000) at +1.30 eV.", "The remaining notes are on the crystal's structure and ground state.", "The magnetic order is undecided, since the lowest states are too close to rank with confidence.", "The electrons with a U may settle in several states, and this is the lowest that a search found in this cell.", "The crystal comes out as a metal with its U, which suits insulators: a U favours moments, and an order of charges or orbitals that would open a gap can be missed."]}, "run_times": {"this_property": ["Our DFT code, r²SCAN+U single point with density of states (12 atoms, 8×8×8 k-mesh, 14×14×14 k-mesh for the density of states, spin-polarised): 43 s on 16 vCPUs (AMD EPYC)."]}}